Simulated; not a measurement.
{"material": "AlN with Ga on 16.7% of the cation sites and Lu on 16.7% of the cation sites, stress-free", "wanted": "its permittivity, stiffness and piezoelectric constants", "series": ["AlN with 8 Ga on cation sites and 8 X on cation sites, in a cell of 48 formula units, stress-free: the element X changes", "AlN with n Ga on cation sites and n Lu on cation sites, in a cell of 48 formula units, stress-free: the number n changes"], "method": "Plane-wave PAW DFT in our DFT code, at 0 K, in a neutral periodic cell of 48 formula units, Al32Ga8Lu8N48, with a smooth cutoff centred at 570 eV (510 in HSE06). Structures were searched with the learned potential PET-MAD, and relaxed on the forces of r²SCAN+rVV10. The cations are in one fixed quasi-random arrangement. The cell's a and c are relaxed, and it keeps its hexagonal shape. Values in r²SCAN, PBEsol, LDA and HSE06 are each relaxed again in that functional, on its own lattice. Gaps are between the last filled and the first empty level on four k-points that include Γ, after a search for lower electronic states. Optical permittivities and Born charges are by perturbation theory, on k-points that our DFT code refines. The ions' harmonic response, the stiffness and the Berry phases are by finite differences on the k-point (¼, ¼, ¼), and in HSE06 on those four points.", "definitions": "Permittivities are relative and at fixed strain, stiffnesses are at fixed field, and piezoelectric constants are the proper ones. All are those of one domain, with no part from moving walls, hopping defects or a change of phase. Axis 3 is c, from a cation to the anion that it bonds along c, and the tensors are averaged about it. d33f = e33/C33 and e31f = e31 − e33·C13/C33 are a clamped film's, kt² = e33²/(e33² + ε₀·ε33·C33), and the sound speed is the longitudinal one at open circuit. The effective polar frequency is that at which one vibration with all the Born charges' strength would give the ions' part of the permittivity. The shifts are means along axis 3, for a field or a strain along it, and linearity is tested only there. Coordinations are Hoppe's effective ones.", "known_errors": ["Mean errors of r²SCAN+rVV10 against measurements at room temperature, with marks that were set beforehand: undoped wurtzites' stiffness, 5% on 15 values (mark 10%); undoped wurtzites' piezoelectric constants, 17% on 6 values (mark 20%); undoped wurtzites' static permittivity, 8% on 5 values (mark 15%); AlScN's stiffness, 5% on 14 values (mark 10%) and 8% on 6 changes with doping (mark 50%); AlScN's piezoelectric constants e, 10% on 11 values (mark 20%) and 22% on 2 changes with doping (mark 50%); AlScN's piezoelectric constants d, 13% on 7 values (mark 30%); d33 in wurtzite alloys other than AlScN, 57% on 4 values (mark 30%), which misses; their gain in d33, 37% on 6 changes with doping (mark 50%); AlN alloys' coupling, 36% on 7 values (mark 30%) and 65% on 2 changes with doping (mark 50%), which misses; AlN alloys' sound speed, 6% on 5 values (mark 7%) and 20% on 3 changes with doping (mark 50%); AlN alloys' static permittivity, 19% on 8 values (mark 20%); wurtzites' optical permittivity, 12% on 11 values (mark 10%) and 37% on 5 changes with doping (mark 50%), which misses.", "For AlN and its alloys alone, the sizes were off by these amounts: static permittivity −35 to +15% (9 values); constants e −13 to +24% (14 values); constants d −22 to +28% (9 values); coupling −4 to +94% (7 values); stiffness −16 to +14% (19 values); optical permittivity −6 to −3% (3 values).", "Most alloys' measured values are films' or resonators', and laboratories differ by up to about half, so that error may not all be the method's. Strained films, GaN's piezoelectric constants and hosts other than AlN, GaN and ZnO weren't checked against measurements.", "Against denser k-meshes, in three alloys, the semilocal permittivities, stiffnesses and e33 moved by 0.2% at most, and the shears' e by under 2%.", "In 8 polar cells VASP, along our DFT code's patterns of shifts, differed on average by 12.6% in the ions' part of ε33, 1.2% in e33 and 0.3% in C33.", "In 12 nitride alloys, the standard deviation between two or three quasi-random arrangements was 0 to 8% in e33, 1 to 12% in d33f and 0 to 5% in ε33."], "phases": {"wurtzite": {"static_permittivity_33": {"r²SCAN+rVV10": 10.75, "r²SCAN": 10.79, "PBEsol": 11.42, "LDA": 11.12, "HSE06": 10.74}, "static_permittivity_11": {"r²SCAN+rVV10": 8.92, "r²SCAN": 8.95, "PBEsol": 9.45, "LDA": 9.23, "HSE06": 8.81}, "optical_permittivity_33": {"r²SCAN+rVV10": 4.98, "r²SCAN": 4.96, "PBEsol": 5.44, "LDA": 5.35, "HSE06": 4.8}, "optical_permittivity_11": {"r²SCAN+rVV10": 4.83, "r²SCAN": 4.81, "PBEsol": 5.26, "LDA": 5.18, "HSE06": 4.65}, "e33_C_per_m2": {"r²SCAN+rVV10": 1.69, "r²SCAN": 1.63, "PBEsol": 1.73, "LDA": 1.8, "HSE06": 1.71}, "e31_C_per_m2": {"r²SCAN+rVV10": -0.62, "r²SCAN": -0.59, "PBEsol": -0.63, "LDA": -0.66, "HSE06": -0.62}, "e15_C_per_m2": {"r²SCAN+rVV10": -0.32, "r²SCAN": -0.3, "PBEsol": -0.33, "LDA": -0.35, "HSE06": -0.32}, "d33_pm_per_V": {"r²SCAN+rVV10": 8.6, "r²SCAN": 8.2, "PBEsol": 9.8, "LDA": 9.8, "HSE06": 8.8}, "d31_pm_per_V": {"r²SCAN+rVV10": -3.5, "r²SCAN": -3.3, "PBEsol": -4.0, "LDA": -4.0, "HSE06": -3.6}, "d15_pm_per_V": {"r²SCAN+rVV10": -3.3, "r²SCAN": -3.1, "PBEsol": -3.7, "LDA": -3.8, "HSE06": -3.3}, "d33f_pm_per_V": {"r²SCAN+rVV10": 5.72, "r²SCAN": 5.52, "PBEsol": 6.34, "LDA": 6.3, "HSE06": 5.86}, "e31f_C_per_m2": {"r²SCAN+rVV10": -1.3, "r²SCAN": -1.24, "PBEsol": -1.37, "LDA": -1.44, "HSE06": -1.31}, "thickness_coupling_kt2_percent": {"r²SCAN+rVV10": 9.2, "r²SCAN": 8.6, "PBEsol": 9.8, "LDA": 10.3, "HSE06": 9.5}, "C33_GPa": {"r²SCAN+rVV10": 296, "r²SCAN": 295, "PBEsol": 274, "LDA": 287, "HSE06": 292}, "C11_GPa": {"r²SCAN+rVV10": 325, "r²SCAN": 324, "PBEsol": 306, "LDA": 321, "HSE06": 324}, "C12_GPa": {"r²SCAN+rVV10": 141, "r²SCAN": 138, "PBEsol": 136, "LDA": 144, "HSE06": 139}, "C13_GPa": {"r²SCAN+rVV10": 119, "r²SCAN": 117, "PBEsol": 117, "LDA": 124, "HSE06": 119}, "C44_GPa": {"r²SCAN+rVV10": 97, "r²SCAN": 97, "PBEsol": 89, "LDA": 93, "HSE06": 98}, "sound_speed_along_c_km_per_s": {"r²SCAN+rVV10": 7.84, "r²SCAN": 7.83, "PBEsol": 7.58, "LDA": 7.69, "HSE06": 7.82}, "gap_eV": {"r²SCAN+rVV10": 3.61, "r²SCAN": 3.62, "PBEsol": 3.02, "LDA": 3.25, "HSE06": 4.38}, "lattice_constants_A": {"r²SCAN+rVV10": [3.218, 5.09], "r²SCAN": [3.223, 5.1], "PBEsol": [3.224, 5.095], "LDA": [3.197, 5.051], "HSE06": [3.224, 5.091]}, "what_explains_them_in_r²SCAN+rVV10": {"c_over_a": 1.582, "mean_u": 0.3849, "least_and_most_buckling_of_a_column_A": [0.31, 0.68], "volume_per_cation_site_A3": 22.82, "density_g_per_cm3": 5.296, "by_element": {"Al": {"coordination": 4.0, "bond_A": 1.905, "bader_charge_e": 2.49, "born_charge_11_33_e": [2.6, 2.72], "shift_against_N_pm_per_MV_per_cm": 0.23, "shift_against_N_pm_per_percent_of_strain": 0.86}, "Ga": {"coordination": 4.0, "bond_A": 1.96, "bader_charge_e": 1.63, "born_charge_11_33_e": [2.61, 2.76], "shift_against_N_pm_per_MV_per_cm": 0.26, "shift_against_N_pm_per_percent_of_strain": 0.89}, "Lu": {"coordination": 4.0, "bond_A": 2.145, "bader_charge_e": 1.93, "born_charge_11_33_e": [2.84, 3.1], "shift_against_N_pm_per_MV_per_cm": 0.35, "shift_against_N_pm_per_percent_of_strain": 2.42}, "N": {"coordination": 3.8, "bond_A": 1.933, "bader_charge_e": -2.26, "born_charge_11_33_e": [-2.64, -2.79]}}, "largest_shear_stress_that_the_held_shape_leaves_GPa": 0.3, "effective_polar_frequency_11_33_per_cm": [604, 536], "ions'_part_of_the_permittivity_33": {"linear": 5.77, "between fields of ±1 MV/cm": 5.76}, "with_the_ions_clamped": {"e33_C_per_m2": -0.55, "C33_GPa": 414}, "ions'_part_of_e33_C_per_m2": {"linear": 2.24, "between strains of ±0.5%": 2.24}}}}, "changes": {"from": "AlN, stress-free", "the wurtzite phase's static permittivity along c": {"r²SCAN+rVV10": 1.6, "r²SCAN": 1.62, "PBEsol": 1.63, "LDA": 1.59, "HSE06": 1.59, "methods_agree_on_the_sign": "yes"}, "the wurtzite phase's e33, in C/m²": {"r²SCAN+rVV10": 0.18, "r²SCAN": 0.17, "PBEsol": 0.14, "LDA": 0.16, "HSE06": 0.18, "methods_agree_on_the_sign": "yes"}, "the wurtzite phase's d33 with its plane clamped, in pm/V": {"r²SCAN+rVV10": 1.8, "r²SCAN": 1.71, "PBEsol": 1.86, "LDA": 1.87, "HSE06": 1.84, "methods_agree_on_the_sign": "yes"}, "the wurtzite phase's thickness coupling kt², in %": {"r²SCAN+rVV10": 2.4, "r²SCAN": 2.2, "PBEsol": 2.2, "LDA": 2.4, "HSE06": 2.4, "methods_agree_on_the_sign": "yes"}, "the wurtzite phase's C33, in GPa": {"r²SCAN+rVV10": -88, "r²SCAN": -89, "PBEsol": -80, "LDA": -84, "HSE06": -89, "methods_agree_on_the_sign": "yes"}}, "r²SCAN+rVV10_structure_of_the_wurtzite_phase": {"cell_A": [[9.653, 0.0, 0.0], [0.0, 11.147, 0.0], [0.0, 0.0, 10.179]], "fractional_positions": {"Al": "0.9963 0.0104 0.9995; 0.1661 0.2437 0.9996; 0.9980 0.1621 0.2496; 0.9951 0.0079 0.5010; 0.1586 0.2463 0.4994; 0.9987 0.1672 0.7506; 0.1696 0.4106 0.7511; 0.9986 0.6719 0.2585; 0.1633 0.9312 0.2536; 0.9924 0.4950 0.5108; 0.9929 0.6690 0.7472; 0.1640 0.9267 0.7518; 0.3326 0.1676 0.2557; 0.5056 0.4025 0.2520; 0.5094 0.2457 0.4985; 0.3382 0.4908 0.9998; 0.5037 0.7552 0.9940; 0.5005 0.9252 0.2517; 0.5063 0.7553 0.5090; 0.5011 0.9190 0.7486; 0.8314 0.2405 0.9954; 0.6706 0.1580 0.2563; 0.6711 0.9973 0.5001; 0.8324 0.2471 0.5062; 0.6722 0.1597 0.7451; 0.8266 0.4105 0.7478; 0.6605 0.5021 0.9923; 0.8396 0.9205 0.2509; 0.6712 0.5001 0.5102; 0.8297 0.7506 0.5062; 0.6684 0.6696 0.7504; 0.8341 0.9187 0.7487", "Ga": "0.1641 0.4082 0.2503; 0.3332 0.0022 0.0023; 0.3371 0.0080 0.4999; 0.3304 0.1656 0.7467; 0.5020 0.4178 0.7494; 0.3356 0.6665 0.7606; 0.6691 0.9954 0.0015; 0.8290 0.7572 0.9984", "Lu": "0.9983 0.4929 0.9838; 0.1557 0.7605 0.9961; 0.1650 0.7595 0.4965; 0.5062 0.2484 0.9963; 0.3359 0.6651 0.2324; 0.3374 0.4922 0.4930; 0.8344 0.4113 0.2524; 0.6674 0.6712 0.2486", "N": "0.9992 0.0038 0.1880; 0.1632 0.2403 0.1897; 0.9932 0.1684 0.4392; 0.1433 0.4066 0.4425; 0.9976 0.0033 0.6891; 0.1608 0.2493 0.6864; 0.9992 0.1720 0.9382; 0.1874 0.4014 0.9353; 0.0146 0.5145 0.1932; 0.1513 0.7671 0.2167; 0.9803 0.6559 0.4458; 0.1619 0.9448 0.4376; 0.9998 0.4974 0.7037; 0.1631 0.7559 0.7156; 0.9793 0.6715 0.9264; 0.1594 0.9415 0.9349; 0.3335 0.0048 0.1977; 0.5048 0.2380 0.2094; 0.3340 0.1779 0.4439; 0.5274 0.4052 0.4378; 0.3342 0.9965 0.6913; 0.5065 0.2461 0.6904; 0.3206 0.1624 0.9369; 0.5008 0.4306 0.9352; 0.3399 0.4715 0.1907; 0.5030 0.7754 0.1752; 0.3540 0.6758 0.4417; 0.5064 0.9183 0.4412; 0.3283 0.4995 0.7020; 0.5028 0.7536 0.6974; 0.3444 0.6589 0.9595; 0.4986 0.9167 0.9346; 0.6700 0.9977 0.1970; 0.8323 0.2297 0.1834; 0.6727 0.1606 0.4453; 0.8308 0.4131 0.4656; 0.6678 0.9963 0.6875; 0.8338 0.2461 0.6917; 0.6835 0.1530 0.9284; 0.8085 0.4014 0.9366; 0.6500 0.4911 0.1768; 0.8506 0.7616 0.1895; 0.6665 0.6673 0.4622; 0.8369 0.9152 0.4416; 0.6700 0.5043 0.6953; 0.8320 0.7543 0.6918; 0.6641 0.6690 0.9407; 0.8389 0.9217 0.9365"}}, "run_times": ["one phase's search with PET-MAD, and its r²SCAN+rVV10 relaxations in our DFT code, 2 runs (96 atoms): 91 to 122 s each on 8 vCPUs (Intel Xeon).", "r²SCAN+rVV10 relaxations and responses to fields and strains, for 1 phase, in our DFT code (96 atoms): 1,279 s on 16 vCPUs (Intel Xeon).", "the phases relaxed again in r²SCAN, in our DFT code, with steps from PET-MAD (96 atoms): 35 s on 8 vCPUs (AMD EPYC).", "r²SCAN relaxations and responses to fields and strains, for 1 phase, in our DFT code (96 atoms): 539 s on 16 vCPUs (AMD EPYC).", "the phases relaxed again in PBEsol, in our DFT code, with steps from PET-MAD (96 atoms): 43 s on 8 vCPUs (Intel Xeon).", "PBEsol relaxations and responses to fields and strains, for 1 phase, in our DFT code (96 atoms): 819 s on 16 vCPUs (Intel Xeon).", "the phases relaxed again in LDA, in our DFT code, with steps from PET-MAD (96 atoms): 36 s on 8 vCPUs (Intel Xeon).", "LDA relaxations and responses to fields and strains, for 1 phase, in our DFT code (96 atoms): 387 s on 16 vCPUs (Intel Xeon).", "HSE06 relaxations and responses to fields and strains, for 1 phase, in our DFT code (96 atoms): 5,680 s on 16 vCPUs (AMD EPYC)."]}